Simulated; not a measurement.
{"formula": "NiIBr4", "space_group": "C2/c", "property": "band gap", "method": {"name": "HSE06, without phonons or spin–orbit coupling", "program": "dft", "known_error": "In our tests HSE06 and r²SCAN disagreed on which magnets are half-metals, as on Co₂MnSi and Co₂FeSi, and we have no test of one spin's gap against measurement."}, "notes": ["HSE06 exaggerates a metal's splitting of the spins, and can make a half-metal of one that really has no such gap, or no moments.", "The calculation keeps the crystal's symmetry, so it could miss a gap that needs orbitals or charges to order, or atoms to pair.", "The remaining notes are on the crystal's structure and ground state.", "r²SCAN+U+rVV10 can choose the wrong magnetic order, or give one to a crystal that really has none."], "caution": "The crystal's structure or ground state is in some doubt; see the notes after the results.", "values": {"band_gap_eV": 0.0, "gap_of_one_spin_eV": 2.31, "sizes_of_the_largest_moments_within_atomic_spheres_μB": {"Ni": 1.55, "I": 0.25}}, "structure": {"cell": {"a": 8.466, "b": 15.598, "c": 6.468, "beta": 119.89}, "sites": [["Ni", "4e", 0, 0.0503, 0.25], ["I", "4e", 0, 0.6613, 0.25], ["Br", "8f", 0.1814, 0.1821, 0.2282], ["Br", "8f", 0.1975, 0.0535, 0.6908]], "relaxed_in": "r²SCAN+U+rVV10 (U = 2.4 eV on Ni)", "starting_structure": "a calculated one from the Alexandria database"}, "ground_state": {"method": "r²SCAN+U+rVV10", "program": "dft", "energy_above_hull_meV_per_atom": 115, "band_gap_eV": 0.0, "band_gap_with_spin_orbit_eV": 0.0, "magnetic_order": "ferromagnetic"}, "notes_on_the_results": {"notes": ["It is a half-metal in HSE06: the minority spin has a gap of 2.31 eV, with the Fermi level about 0.4 eV above the gap's lower edge.", "In r²SCAN+U+rVV10 it is a half-metal too.", "The remaining notes are on the crystal's structure and ground state.", "The crystal comes out as a metal with its U, which suits insulators: a U favours moments, and an order of charges or orbitals that would open a gap can be missed.", "Spin–orbit coupling takes the ground state's density of states at the Fermi level from 0.31 to 0.41 per eV per atom."]}, "run_times": {"this_property": ["HSE06 single point with band energies (12 atoms, 40 k-points, bands at 14 k-points, spin-polarised): 97 s on 16 vCPUs (Intel Xeon).", "HSE06 single point with band energies (12 atoms, 40 k-points, bands at 14 k-points, spin-polarised): 67 s on 32 vCPUs (Intel Xeon).", "PBEsol+U single point, 2 runs (12 atoms, 9 k-points, spin-polarised): 14 s each on 4 vCPUs (Intel Xeon).", "PBEsol+U search for the lowest filling of the orbitals (12 atoms, 9 k-points, spin-polarised, light settings): 17 s on 4 vCPUs (Intel Xeon).", "Together these used 65 vCPU-minutes."]}}